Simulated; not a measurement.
{"formula": "CsLaP4O12", "space_group": "P2_1", "property": "Raman spectrum", "method": {"name": "harmonic modes at Γ, from force constants, Born charges and Raman tensors by perturbation theory in r²SCAN, with Placzek's formula for a powder's areas at 532 nm and 300 K, off resonance", "program": "The DFT code, with our own scripts for the modes, their symmetries and their areas", "known_error": "In our tests on 40 insulators, half of 110 measured Raman lines were met within 1.4%, and nine in ten within 7%; the line of largest area was the one that is measured strongest in 8 of 10 crystals (whose spectra we took from memory), and no efficiency was set against a measured one."}, "notes": ["Strongest means of largest area. Widths aren't calculated, and a narrow line may stand taller.", "Only a few kinds of bond are examined in naming a mode's motion, so it may also stretch others.", "Stability away from Γ wasn't calculated.", "The remaining notes are on the crystal's structure and ground state.", "The gap in r²SCAN is typically 20 to 30% too narrow, by our tests."], "caution": "Some of these results are doubtful; see the notes after them.", "values": {"lines_allowed_by_symmetry": 105, "strongest_line_cm-1": 1178, "strongest_line_percent_of_area": 18, "strongest_line_efficiency_1e-9_per_cm_per_sr": 34, "total_efficiency_1e-9_per_cm_per_sr": 190, "lines": [{"frequency_cm-1": 31, "symmetry": "A", "area_percent_of_strongest": null, "kinetic_energy_and_motion": "Cs 96%"}, {"frequency_cm-1": 36, "symmetry": "B", "area_percent_of_strongest": null, "kinetic_energy_and_motion": "Cs 75%"}, {"frequency_cm-1": 41, "symmetry": "B", "area_percent_of_strongest": null, "kinetic_energy_and_motion": "O 74%"}, {"frequency_cm-1": 47, "symmetry": "A", "area_percent_of_strongest": null, "kinetic_energy_and_motion": "Cs 80%"}, {"frequency_cm-1": 52, "symmetry": "B", "area_percent_of_strongest": 2, "kinetic_energy_and_motion": "Cs 87%"}, {"frequency_cm-1": 57, "symmetry": "A", "area_percent_of_strongest": 2, "kinetic_energy_and_motion": "Cs 69%, O 16%"}, {"frequency_cm-1": 62, "symmetry": "B", "area_percent_of_strongest": "<1", "kinetic_energy_and_motion": "Cs 77%"}, {"frequency_cm-1": 70, "symmetry": "A", "area_percent_of_strongest": "<1", "kinetic_energy_and_motion": "O 40%, La 29%, Cs 17%"}, {"frequency_cm-1": 72, "symmetry": "A", "area_percent_of_strongest": 9, "kinetic_energy_and_motion": "O 70%"}, {"frequency_cm-1": 76, "symmetry": "B", "area_percent_of_strongest": 6, "kinetic_energy_and_motion": "O 91%"}, {"frequency_cm-1": 77, "symmetry": "A", "area_percent_of_strongest": 14, "kinetic_energy_and_motion": "O 68%, P 20%"}, {"frequency_cm-1": 84, "symmetry": "A", "area_percent_of_strongest": 5, "kinetic_energy_and_motion": "O 87%"}, {"frequency_cm-1": 93, "symmetry": "B", "area_percent_of_strongest": "<1", "kinetic_energy_and_motion": "O 73%, P 19%"}, {"frequency_cm-1": 104, "symmetry": "B", "area_percent_of_strongest": 7, "kinetic_energy_and_motion": "O 71%, P 22%"}, {"frequency_cm-1": 111, "symmetry": "A", "area_percent_of_strongest": 8, "kinetic_energy_and_motion": "O 64%, P 32%"}, {"frequency_cm-1": 116, "symmetry": "A", "area_percent_of_strongest": 4, "kinetic_energy_and_motion": "O 48%, La 27%, P 23%"}, {"frequency_cm-1": 122, "symmetry": "B", "area_percent_of_strongest": "<1", "kinetic_energy_and_motion": "O 61%, P 23%, La 15%"}, {"frequency_cm-1": 129, "symmetry": "B", "area_percent_of_strongest": "<1", "kinetic_energy_and_motion": "La 49%, O 40%"}, {"frequency_cm-1": 134, "symmetry": "A", "area_percent_of_strongest": 2, "kinetic_energy_and_motion": "O 73%, P 19%"}, {"frequency_cm-1": 140, "symmetry": "B", "area_percent_of_strongest": 2, "kinetic_energy_and_motion": "O 63%, P 20%, La 16%"}, {"frequency_cm-1": 140, "symmetry": "A", "area_percent_of_strongest": 6, "kinetic_energy_and_motion": "O 55%, La 27%, P 18%"}, {"frequency_cm-1": 151, "symmetry": "B", "area_percent_of_strongest": 2, "kinetic_energy_and_motion": "O 67%, P 22%"}, {"frequency_cm-1": 152, "symmetry": "A", "area_percent_of_strongest": 2, "kinetic_energy_and_motion": "O 56%, La 36%"}, {"frequency_cm-1": 155, "symmetry": "B", "area_percent_of_strongest": 1, "kinetic_energy_and_motion": "O 49%, La 34%, P 17%"}, {"frequency_cm-1": 160, "symmetry": "A", "area_percent_of_strongest": 1, "kinetic_energy_and_motion": "O 49%, La 37%"}, {"frequency_cm-1": 162, "symmetry": "A", "area_percent_of_strongest": 4, "kinetic_energy_and_motion": "O 49%, La 35%, P 16%"}, {"frequency_cm-1": 165, "symmetry": "B", "area_percent_of_strongest": 3, "kinetic_energy_and_motion": "O 55%, La 29%, P 16%"}, {"frequency_cm-1": 175, "symmetry": "A", "area_percent_of_strongest": 5, "kinetic_energy_and_motion": "O 65%, La 21%"}, {"frequency_cm-1": 177, "symmetry": "B", "area_percent_of_strongest": 2, "kinetic_energy_and_motion": "O 48%, La 40%"}, {"frequency_cm-1": 192, "symmetry": "B", "area_percent_of_strongest": 2, "kinetic_energy_and_motion": "O 86%"}, {"frequency_cm-1": 198, "symmetry": "A", "area_percent_of_strongest": 6, "kinetic_energy_and_motion": "O 87%"}, {"frequency_cm-1": 202, "symmetry": "A", "area_percent_of_strongest": 3, "kinetic_energy_and_motion": "O 88%"}, {"frequency_cm-1": 204, "symmetry": "B", "area_percent_of_strongest": 1, "kinetic_energy_and_motion": "O 83%"}, {"frequency_cm-1": 211, "symmetry": "B", "area_percent_of_strongest": 1, "kinetic_energy_and_motion": "O 90%"}, {"frequency_cm-1": 219, "symmetry": "A", "area_percent_of_strongest": 2, "kinetic_energy_and_motion": "O 92%"}, {"frequency_cm-1": 231, "symmetry": "A", "area_percent_of_strongest": 11, "kinetic_energy_and_motion": "O 81%, P 16%"}, {"frequency_cm-1": 261, "symmetry": "B", "area_percent_of_strongest": "<1", "kinetic_energy_and_motion": "O 89%"}, {"frequency_cm-1": 273, "symmetry": "B", "area_percent_of_strongest": "<1", "kinetic_energy_and_motion": "O 93%"}, {"frequency_cm-1": 277, "symmetry": "A", "area_percent_of_strongest": 12, "kinetic_energy_and_motion": "O 89%"}, {"frequency_cm-1": 286, "symmetry": "B", "area_percent_of_strongest": 3, "kinetic_energy_and_motion": "O 89%"}, {"frequency_cm-1": 291, "symmetry": "A", "area_percent_of_strongest": 10, "kinetic_energy_and_motion": "O 94%"}, {"frequency_cm-1": 302, "symmetry": "A", "area_percent_of_strongest": 12, "kinetic_energy_and_motion": "O 94%"}, {"frequency_cm-1": 305, "symmetry": "B", "area_percent_of_strongest": 4, "kinetic_energy_and_motion": "O 91%"}, {"frequency_cm-1": 315, "symmetry": "B", "area_percent_of_strongest": "<1", "kinetic_energy_and_motion": "O 87%"}, {"frequency_cm-1": 323, "symmetry": "A", "area_percent_of_strongest": 4, "kinetic_energy_and_motion": "O 87%"}, {"frequency_cm-1": 332, "symmetry": "A", "area_percent_of_strongest": 5, "kinetic_energy_and_motion": "O 92%"}, {"frequency_cm-1": 351, "symmetry": "B", "area_percent_of_strongest": 5, "kinetic_energy_and_motion": "O 87%"}, {"frequency_cm-1": 366, "symmetry": "A", "area_percent_of_strongest": 10, "kinetic_energy_and_motion": "O 80%, P 20%"}, {"frequency_cm-1": 373, "symmetry": "B", "area_percent_of_strongest": 7, "kinetic_energy_and_motion": "O 77%, P 23%"}, {"frequency_cm-1": 380, "symmetry": "A", "area_percent_of_strongest": 13, "kinetic_energy_and_motion": "O 77%, P 23%"}, {"frequency_cm-1": 381, "symmetry": "B", "area_percent_of_strongest": 4, "kinetic_energy_and_motion": "O 78%, P 22%"}, {"frequency_cm-1": 383, "symmetry": "A", "area_percent_of_strongest": 5, "kinetic_energy_and_motion": "O 85%"}, {"frequency_cm-1": 403, "symmetry": "B", "area_percent_of_strongest": "<1", "kinetic_energy_and_motion": "O 89%"}, {"frequency_cm-1": 418, "symmetry": "B", "area_percent_of_strongest": 3, "kinetic_energy_and_motion": "O 79%, P 20%"}, {"frequency_cm-1": 439, "symmetry": "A", "area_percent_of_strongest": 8, "kinetic_energy_and_motion": "O 84%, P 16%"}, {"frequency_cm-1": 454, "symmetry": "A", "area_percent_of_strongest": "<1", "kinetic_energy_and_motion": "O 86%"}, {"frequency_cm-1": 455, "symmetry": "B", "area_percent_of_strongest": "<1", "kinetic_energy_and_motion": "O 73%, P 26%"}, {"frequency_cm-1": 461, "symmetry": "A", "area_percent_of_strongest": 4, "kinetic_energy_and_motion": "O 64%, P 36%"}, {"frequency_cm-1": 475, "symmetry": "B", "area_percent_of_strongest": "<1", "kinetic_energy_and_motion": "O 86%"}, {"frequency_cm-1": 479, "symmetry": "B", "area_percent_of_strongest": "<1", "kinetic_energy_and_motion": "O 74%, P 25%"}, {"frequency_cm-1": 483, "symmetry": "A", "area_percent_of_strongest": 1, "kinetic_energy_and_motion": "O 72%, P 28%"}, {"frequency_cm-1": 487, "symmetry": "A", "area_percent_of_strongest": 2, "kinetic_energy_and_motion": "O 70%, P 30%"}, {"frequency_cm-1": 493, "symmetry": "B", "area_percent_of_strongest": "<1", "kinetic_energy_and_motion": "O 61%, P 39%"}, {"frequency_cm-1": 515, "symmetry": "A", "area_percent_of_strongest": "<1", "kinetic_energy_and_motion": "O 69%, P 31%"}, {"frequency_cm-1": 520, "symmetry": "B", "area_percent_of_strongest": "<1", "kinetic_energy_and_motion": "O 67%, P 33%"}, {"frequency_cm-1": 525, "symmetry": "A", "area_percent_of_strongest": 3, "kinetic_energy_and_motion": "O 65%, P 34%"}, {"frequency_cm-1": 539, "symmetry": "B", "area_percent_of_strongest": "<1", "kinetic_energy_and_motion": "O 73%, P 27%"}, {"frequency_cm-1": 545, "symmetry": "B", "area_percent_of_strongest": 2, "kinetic_energy_and_motion": "O 69%, P 31%"}, {"frequency_cm-1": 551, "symmetry": "A", "area_percent_of_strongest": 4, "kinetic_energy_and_motion": "O 73%, P 26%"}, {"frequency_cm-1": 566, "symmetry": "A", "area_percent_of_strongest": "<1", "kinetic_energy_and_motion": "O 76%, P 24%"}, {"frequency_cm-1": 572, "symmetry": "B", "area_percent_of_strongest": "<1", "kinetic_energy_and_motion": "O 80%, P 19%"}, {"frequency_cm-1": 590, "symmetry": "B", "area_percent_of_strongest": "<1", "kinetic_energy_and_motion": "O 69%, P 31%"}, {"frequency_cm-1": 600, "symmetry": "A", "area_percent_of_strongest": 1, "kinetic_energy_and_motion": "O 73%, P 27%"}, {"frequency_cm-1": 672, "symmetry": "A", "area_percent_of_strongest": 64, "kinetic_energy_and_motion": "O 54%, P 46%"}, {"frequency_cm-1": 688, "symmetry": "B", "area_percent_of_strongest": "<1", "kinetic_energy_and_motion": "O 52%, P 48%"}, {"frequency_cm-1": 698, "symmetry": "B", "area_percent_of_strongest": "<1", "kinetic_energy_and_motion": "O 61%, P 39%"}, {"frequency_cm-1": 709, "symmetry": "A", "area_percent_of_strongest": 22, "kinetic_energy_and_motion": "P 51%, O 49%"}, {"frequency_cm-1": 733, "symmetry": "A", "area_percent_of_strongest": 4, "kinetic_energy_and_motion": "P 50%, O 50%"}, {"frequency_cm-1": 746, "symmetry": "B", "area_percent_of_strongest": 1, "kinetic_energy_and_motion": "P 65%, O 34%; stretches P–O"}, {"frequency_cm-1": 771, "symmetry": "B", "area_percent_of_strongest": 2, "kinetic_energy_and_motion": "P 64%, O 36%; stretches P–O"}, {"frequency_cm-1": 777, "symmetry": "A", "area_percent_of_strongest": "<1", "kinetic_energy_and_motion": "P 72%, O 28%; stretches P–O"}, {"frequency_cm-1": 877, "symmetry": "A", "area_percent_of_strongest": 2, "kinetic_energy_and_motion": "O 87%; stretches P–O"}, {"frequency_cm-1": 911, "symmetry": "B", "area_percent_of_strongest": 2, "kinetic_energy_and_motion": "O 83%, P 17%; stretches P–O"}, {"frequency_cm-1": 935, "symmetry": "B", "area_percent_of_strongest": 2, "kinetic_energy_and_motion": "O 83%, P 17%; stretches P–O"}, {"frequency_cm-1": 994, "symmetry": "A", "area_percent_of_strongest": 6, "kinetic_energy_and_motion": "O 77%, P 23%; stretches P–O"}, {"frequency_cm-1": 997, "symmetry": "A", "area_percent_of_strongest": 5, "kinetic_energy_and_motion": "O 82%, P 18%; stretches P–O"}, {"frequency_cm-1": 1030, "symmetry": "B", "area_percent_of_strongest": 2, "kinetic_energy_and_motion": "O 83%, P 17%; stretches P–O"}, {"frequency_cm-1": 1059, "symmetry": "B", "area_percent_of_strongest": 4, "kinetic_energy_and_motion": "O 75%, P 25%; stretches P–O"}, {"frequency_cm-1": 1062, "symmetry": "A", "area_percent_of_strongest": 3, "kinetic_energy_and_motion": "O 80%, P 20%; stretches P–O"}, {"frequency_cm-1": 1073, "symmetry": "A", "area_percent_of_strongest": 8, "kinetic_energy_and_motion": "O 85%; stretches P–O"}, {"frequency_cm-1": 1085, "symmetry": "B", "area_percent_of_strongest": 3, "kinetic_energy_and_motion": "O 80%, P 20%; stretches P–O"}, {"frequency_cm-1": 1096, "symmetry": "B", "area_percent_of_strongest": 6, "kinetic_energy_and_motion": "O 88%; stretches P–O"}, {"frequency_cm-1": 1117, "symmetry": "A", "area_percent_of_strongest": 7, "kinetic_energy_and_motion": "O 79%, P 21%; stretches P–O"}, {"frequency_cm-1": 1127, "symmetry": "A", "area_percent_of_strongest": 3, "kinetic_energy_and_motion": "O 79%, P 21%; stretches P–O"}, {"frequency_cm-1": 1155, "symmetry": "B", "area_percent_of_strongest": "<1", "kinetic_energy_and_motion": "O 73%, P 27%; stretches P–O"}, {"frequency_cm-1": 1158, "symmetry": "B", "area_percent_of_strongest": 11, "kinetic_energy_and_motion": "O 73%, P 27%; stretches P–O"}, {"frequency_cm-1": 1178, "symmetry": "A", "area_percent_of_strongest": 100, "kinetic_energy_and_motion": "O 72%, P 28%; stretches P–O"}, {"frequency_cm-1": 1238, "symmetry": "A", "area_percent_of_strongest": 9, "kinetic_energy_and_motion": "O 54%, P 46%; stretches P–O"}, {"frequency_cm-1": 1240, "symmetry": "B", "area_percent_of_strongest": 4, "kinetic_energy_and_motion": "O 54%, P 46%; stretches P–O"}, {"frequency_cm-1": 1241, "symmetry": "A", "area_percent_of_strongest": 14, "kinetic_energy_and_motion": "O 55%, P 45%; stretches P–O"}, {"frequency_cm-1": 1247, "symmetry": "A", "area_percent_of_strongest": 4, "kinetic_energy_and_motion": "O 54%, P 46%; stretches P–O"}, {"frequency_cm-1": 1254, "symmetry": "B", "area_percent_of_strongest": 3, "kinetic_energy_and_motion": "O 54%, P 46%; stretches P–O"}, {"frequency_cm-1": 1267, "symmetry": "B", "area_percent_of_strongest": 7, "kinetic_energy_and_motion": "O 55%, P 45%; stretches P–O"}, {"frequency_cm-1": 1272, "symmetry": "A", "area_percent_of_strongest": 10, "kinetic_energy_and_motion": "O 55%, P 45%; stretches P–O"}, {"frequency_cm-1": 1335, "symmetry": "B", "area_percent_of_strongest": 1, "kinetic_energy_and_motion": "O 56%, P 44%; stretches P–O"}], "optical_modes_by_where_symmetry_allows_them": {"Raman and infrared": "53A + 52B"}, "mean_electronic_permittivity": 2.43}, "structure": {"cell": {"a": 7.262, "b": 9.34, "c": 8.883, "beta": 99.41}, "sites": [["Cs", "2a", 0.173, 0.0025, 0.1777], ["La", "2a", 0.2968, 0.837, 0.6973], ["P", "2a", 0.1479, 0.4621, 0.5441], ["P", "2a", 0.1956, 0.41, 0.2278], ["P", "2a", 0.4158, 0.6111, 0.072], ["P", "2a", 0.4392, 0.2299, 0.6267], ["O", "2a", 0.0038, 0.8674, 0.8161], ["O", "2a", 0.0355, 0.8883, 0.4897], ["O", "2a", 0.1591, 0.5979, 0.6316], ["O", "2a", 0.2281, 0.4917, 0.3893], ["O", "2a", 0.2291, 0.5382, 0.1157], ["O", "2a", 0.2926, 0.3546, 0.6406], ["O", "2a", 0.3445, 0.2999, 0.2312], ["O", "2a", 0.3458, 0.0893, 0.5931], ["O", "2a", 0.3557, 0.6826, 0.924], ["O", "2a", 0.424, 0.783, 0.4676], ["O", "2a", 0.427, 0.0068, 0.9102], ["O", "2a", 0.4559, 0.7346, 0.1984]], "relaxed_in": "r²SCAN", "starting_structure": "a measured one from the Crystallography Open Database"}, "ground_state": {"method": "r²SCAN", "program": "dft", "energy_above_hull_meV_per_atom": 0, "magnetic_order": "none"}, "notes_on_the_results": {"notes": ["Its lines under 50 cm⁻¹ aren't counted among the strongest, in the shares or in the efficiencies. They lie close to the laser's own line, and their areas go nearly as the inverse square of an unsure frequency. As calculated, and in percent of the strongest line above 50 cm⁻¹, those areas are 7 at 31, 6 at 36, 4 at 41 and under 1 at 47 cm⁻¹.", "In the vibration at 1178 cm⁻¹, with the largest move of an atom taken as 0.1 Å, the first-order changes of length include −0.05 to +0.15 Å for P–O (1.48 to 1.62 Å long, and changing most at 1.49), −0.08 to −0.03 Å for La–O (2.43 to 2.60 Å long, and changing most at 2.43) and −0.04 to +0.01 Å for Cs–O (3.05 to 3.65 Å long, and changing most at 3.24).", "For the three strongest lines above 50 cm⁻¹, the sites with at least 15% of the kinetic energy are: none in the A line at 1178 cm⁻¹; P4 (19%) and P1 (18%) in the A line at 672 cm⁻¹; O5 (18%), P2 (16%) and P3 (16%) in the A line at 709 cm⁻¹. An element's sites are numbered in the structure's order.", "Polar modes are given at their transverse frequencies, with only the Raman area that is scattered within about 15 cm⁻¹ of those. Their longitudinal and oblique waves scatter at other frequencies, up to 1341 cm⁻¹, and are left out of the lines, the total and the shares."]}, "run_times": {"this_property": ["r²SCAN DFPT Γ-point phonons, permittivity and Born charges with their ground state (36 atoms, 16 k-points, further k-points of its own for the field's response): 5.6 min on 16 vCPUs (Intel Xeon).", "r²SCAN DFPT Raman tensors and χ⁽²⁾ with their ground state (36 atoms, 12 k-points, further k-points of its own for the field's response): 2.0 min on 16 vCPUs (Intel Xeon).", "Together these used 2.0 vCPU-hours."]}}